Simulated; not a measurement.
{"formula": "Sr8CaP6", "space_group": "R-3", "property": "Seebeck coefficient against doping and temperature", "of": {"carriers": "electrons"}, "method": {"name": "Boltzmann equation at a constant relaxation time, on r²SCAN's bands with spin–orbit coupling and without rVV10", "program": "The DFT code and BoltzTraP2 26.3.1", "known_error": "In our tests on 18 doped crystals with gaps under 1 eV in r²SCAN, it missed 76 measured coefficients by 24 μV/K in the median, and nine in ten by under 100."}, "notes": ["BoltzTraP2 interpolated the bands from 236 k-points that symmetry leaves distinct, and misses further points near the edges by about 2 meV.", "Each mass is that of one parabolic band with as many electrons and the same conductivity or Seebeck coefficient. Those are of the electrons alone, and count the undoped crystal's own among them.", "The values without an axis are for grains of all orientations side by side.", "While one sign of carrier conducts, the coefficient depends on how the relaxation time changes with energy, and not on its length. The second set of values has scattering in proportion to the density of states, which in doped crystals missed measurements by more, nearly always falling short, and sometimes had the wrong sign.", "The highest power factor is sought among the dopings of 10¹⁷ to 10²¹ per cm³ that give the coefficient the carriers' own sign, and leave the Fermi level within 0.5 eV of the gap.", "Doping only moves the Fermi level in the static crystal's bands, which is crude at 10²¹ per cm³. Phonon drag and polarons are left out, and whether the crystal can be so doped or so heated isn't calculated."], "caution": "Some of these results are doubtful; see the notes after them.", "values": {"net_doping_per_cm3": [1e+18, 1e+19, 1e+20, 1e+21], "seebeck_coefficient_microvolt_per_K": {"300 K": [-452, -259, -97, -24], "600 K": [-544, -347, -164, -49], "900 K": [-525, -400, -212, -70]}, "seebeck_coefficient_with_scattering_by_density_of_states_microvolt_per_K": {"300 K": [-400, -210, -63, -5], "600 K": [-491, -295, -118, -13], "900 K": [-484, -345, -159, -22]}, "seebeck_coefficient_by_axis_microvolt_per_K": {"a": {"300 K": [-453, -260, -98, -23], "600 K": [-546, -350, -166, -46], "900 K": [-567, -402, -213, -66]}, "c": {"300 K": [-451, -257, -95, -26], "600 K": [-540, -343, -159, -54], "900 K": [-452, -396, -209, -78]}}, "conductivity_over_relaxation_time_1e18_per_ohm_m_s": {"300 K": [0.059, 0.58, 5.5, 41], "600 K": [0.055, 0.55, 5.2, 40], "900 K": [0.058, 0.51, 4.9, 39]}, "conductivity_over_relaxation_time_by_axis_1e18_per_ohm_m_s": {"a": {"300 K": [0.057, 0.56, 5.3, 41], "600 K": [0.053, 0.53, 5.1, 40], "900 K": [0.055, 0.5, 4.9, 38]}, "c": {"300 K": [0.063, 0.63, 5.9, 42], "600 K": [0.058, 0.57, 5.4, 41], "900 K": [0.063, 0.53, 5.0, 40]}}, "undoped_seebeck_coefficient_microvolt_per_K": {"600 K": -85, "900 K": -98}, "undoped_seebeck_coefficient_with_scattering_by_density_of_states_microvolt_per_K": {"600 K": -141, "900 K": -150}, "undoped_seebeck_coefficient_by_axis_microvolt_per_K": {"a": {"600 K": -516, "900 K": -383}, "c": {"600 K": 284, "900 K": 169}}, "undoped_conductivity_over_relaxation_time_1e18_per_ohm_m_s": {"600 K": 0.00072, "900 K": 0.025}, "undoped_conductivity_over_relaxation_time_by_axis_1e18_per_ohm_m_s": {"a": {"600 K": 0.0005, "900 K": 0.018}, "c": {"600 K": 0.0012, "900 K": 0.038}}, "undoped_carriers_of_each_sign_per_cm3": {"600 K": 7200000000000000.0, "900 K": 2.8e+17}, "fermi_level_above_the_conduction_band_bottom_eV": {"300 K": [-0.07, -0.01, 0.1, 0.42], "600 K": [-0.2, -0.08, 0.07, 0.41], "900 K": [-0.34, -0.17, 0.03, 0.39]}, "conductivity_mass_in_electron_masses": {"300 K": [0.48, 0.48, 0.51, 0.69], "600 K": [0.51, 0.52, 0.54, 0.7], "900 K": [0.55, 0.55, 0.57, 0.73]}, "seebeck_mass_in_electron_masses": {"300 K": [0.73, 0.73, 0.75, 0.81], "600 K": [0.74, 0.74, 0.75, 0.82], "900 K": [0.75, 0.75, 0.76, 0.8]}, "highest_power_factor_over_relaxation_time_1e10_W_per_m_K2_s": {"300 K": 5.4, "600 K": 14, "900 K": 25}, "doping_at_that_power_factor_per_cm3": {"300 K": 5e+19, "600 K": 1e+20, "900 K": 3e+20}, "seebeck_coefficient_at_that_power_factor_microvolt_per_K": {"300 K": -133, "600 K": -143, "900 K": -143}, "gap_of_these_bands_eV": 0.92}, "structure": {"cell": {"a": 8.812, "c": 19.887}, "sites": [["Sr", "6c", 0, 0, 0.3335], ["Sr", "18f", 0.0004, 0.3334, 0.8959], ["Ca", "3a", 0, 0, 0], ["P", "18f", 0.0004, 0.3302, 0.0717]], "relaxed_in": "r²SCAN+rVV10", "starting_structure": "a calculated one from the Alexandria database"}, "ground_state": {"method": "r²SCAN+rVV10", "program": "dft", "energy_above_hull_meV_per_atom": 37, "magnetic_order": "none"}, "notes_on_the_results": {"notes": ["The undoped crystal's own electrons and holes change the coefficient by 10 μV/K or more up to 10¹⁸ per cm³ at 900 K, and the second set's often at heavier doping and lower temperature too. Those values hang on the gap, and on giving electrons and holes the same relaxation time. r²SCAN usually makes a gap too narrow. HSE06 gives these bands a gap of 1.23 eV.", "The bands have a gap of 0.92 eV, against a gap of 0.92 eV without spin–orbit coupling.", "Within 0.3 eV of their bottom, the conduction bands have minima at a point near k = (0, 0, 1) (2 valleys) and at the zone-boundary point k = (0, 0, 1.5) (one valley, 0.24 eV higher). Here k is in the reciprocal axes of the conventional cell. Valleys with a barrier of under 15 meV between them count as one.", "The undoped values hang on the gap, and the coefficient above all on the assumption that electrons and holes have the same relaxation time. At 600 K they hold only for a perfect crystal, since a real one's defects can outnumber so few carriers. At 300 K the gap is too wide for the sums to give them.", "The remaining notes are on the crystal's structure and ground state.", "At its size, the gap in r²SCAN+rVV10 is typically 20 to 40% too narrow, by our tests, and can be under half the real one."]}, "run_times": {"this_property": ["r²SCAN single point, 2 runs (15 atoms): 8 s (3×3×3 k-mesh) and 21 s (98 k-points) on 4 vCPUs (AMD EPYC).", "r²SCAN single point with band energies (15 atoms, 3×3×3 k-mesh, bands at 44 k-points): 10 s on 16 vCPUs (AMD EPYC).", "r²SCAN single point with band energies, 3 runs (15 atoms, 3×3×3 k-mesh): from 12 s to 16 s (both of those: bands at 15 k-points) on 4 vCPUs (AMD EPYC), summing to 41 s.", "r²SCAN+SOC single point with band energies, 3 runs (15 atoms, 3×3×3 k-mesh): from 14 s (bands at 18 k-points) to 2.1 min (bands at 148 k-points) on 16 vCPUs (Intel Xeon), summing to 3.9 min.", "BoltzTraP2, band interpolation and Boltzmann transport (15 atoms, 14 bands, 236 irreducible k-points): 3 s on 4 vCPUs (AMD EPYC).", "BoltzTraP2, band interpolation and search for valleys (15 atoms, 14 bands, 236 irreducible k-points): 2 s on 4 vCPUs (AMD EPYC).", "Together these used 70 vCPU-minutes."]}}